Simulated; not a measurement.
{"what": "The least recoil energy that knocks AlF off a surface, as in sputtering and in the ion step of plasma atomic layer etching", "surface": "fluorinated α-Al₂O₃(0001), with 5.1 terminal F and 5.1 bridging F per nm²", "kick": "It's given to the group AlF, led by its Al, along the outward normal. All its atoms get the same velocity, whereas a real collision usually hits one. Of a recoil of the Al alone, only 59% would be the motion of the group as a whole, so its threshold could be quite different.", "series": "Other records change the material, its ending, the modifier, its coverage, the kicked atoms or the angle.", "method": "Born–Oppenheimer molecular dynamics in plane-wave PAW DFT, with r²SCAN in VASP, a cutoff of 400 eV and no dipole correction. It has Γ alone, Gaussian smearing of 0.08 eV, whose free energy it follows, and the PAW files Al, F and O.", "search": "The kicked atoms are given one common velocity, and the rest start still, at 0 K. Velocity Verlet moves them on VASP's forces, with no thermostat and a time step that keeps each move under about 0.1 Å. As bonds stretch, the electrons are solved again from spin-polarised starts, and a lower state is taken. A trial near the threshold then goes back to about where that state became the lower. The energy that it still gains is added to the outward motion of the kicked atoms and their ligands. A trial ends once the leading atom has turned back, or has come clear, with whatever it carries, by 2.5 Å more than the covalent radii's sum and at least 4 Å, or by 0.8 Å less once it's over the whole slab and pulled by under 0.2 eV/Å. One that does neither in 1.6 ps or 700 steps, or that nears the slab's next image, counts as not leaving. One that is clear counts as leaving if it has energy to spare. That is its kinetic energy along the normal, less the binding that remains and the numerical drift of the total energy, of which a hot molecule, or one with atoms that weren't kicked, is charged only its rise's share. The binding comes from the slab and the fragment calculated apart, each neutral and as it stands. Kicks are tried until one that takes it off and one that doesn't lie within 6%. That assumes that a stronger kick never does less, which can fail where the atom runs into others or can take them with it. Where that seemed likely, a weaker kick was tried too.", "limits": "This is one site and one direction, and counts only the first flight. What leaves is taken to be neutral, and the electrons stay in their lowest state that was found. Their total spin is free to change, which a real flight may be too quick for, and would then cost more. There are no vibrations, which would spread the threshold, and no spin–orbit coupling, which would lower it for a heavy open-shell atom. It isn't the ion energy at which sputtering begins, since an ion passes on only part of its energy, and that has to be turned outwards.", "check_against_measurements": "Three thresholds in r²SCAN were checked against electron-beam damage. A threshold's largest part is the energy to free an atom, which was checked by 24 elements' cohesive energies, without zero-point or spin–orbit terms. In r²SCAN those are a mean of 0.36 eV (6%) off, and the differences between elements 0.51 eV (25%), of which 94% have the right sign. The three thresholds meet the marks that were set beforehand, and those differences miss theirs, of 20%. Neither check has a surface of this sort, so it's unchecked.", "slab": "Al₅₆F₂₈O₇₀, over 137 Å². The slab was cut from the bulk crystal, with 4 Al–O₃–Al layers, of which the lowest is held. Some of the top layer's O were each exchanged for two F, at places that were sought with the learned potential PET-MAD and ranked in r²SCAN+rVV10. Its back has the same ending, which is held too. Its lattice is r²SCAN+rVV10's, from our DFT code. Its free atoms were relaxed in r²SCAN in VASP, to a largest force of 0.04 eV/Å.", "threshold_in_r²SCAN": {"eV": 13.5, "between_eV": [13.41, 14.15], "found": "where the spare energy vanishes, by interpolation", "the_Al_leaves_just_above_it_as": "AlF", "ratio_to_the_frozen_removal_energy": 1.26}, "the_kicked_atoms": {"about": "In r²SCAN, before the kick. Bonds are judged by distance, up to 1.25 times the covalent radii's sum, but none is counted between a compound's cations, and only one for an H on a non-metal. Bader's charges scatter by about 0.1 e between like atoms.", "kicked_mass_Da": 46.0, "depth_of_the_Al_under_the_highest_atom_Å": 1.61, "bonds_to_the_rest_Å": {"Al–O": [1.75, 1.75], "Al–F": [1.87]}, "bonds_within_the_group_Å": {"Al–F": [1.63]}, "Bader_charges_e": {"the_kicked_Al": 2.5, "the_whole_group": 1.67, "mean_of_the_atoms_that_hold_it": {"F": -0.92, "O": -1.63}}, "the_slab's_gap_on_these_k_points_eV": 6.56}, "frozen_removal_energy": {"about": "The energy to take the kicked atoms far away with every atom frozen, theirs and the slab's, as single points on the r²SCAN structure. The slab and the free atoms are each neutral, and each the lowest that a few starting spins led to. The other methods start from r²SCAN's electronic states, and only rVV10 has long-range dispersion. Nothing relaxes, so it's more than a desorption energy.", "eV": {"r²SCAN": 10.71, "r²SCAN+rVV10": 10.91, "PBEsol": 10.6, "RPBE": 9.42, "HSE06": 10.39}, "the_methods": "agree that it costs energy", "spread_eV": 1.49, "spread_%_of_r²SCAN's": 13.9, "moments_in_r²SCAN_μB": {"free AlF": 0, "the slab that is left": 2.0}}, "trials_in_r²SCAN": [{"kick_eV": 13.41, "outcome": "AlF comes clear, but would fall back", "after_fs": 96, "steps_calculated": 52, "highest_rise_of_the_group's_centre_Å": 3.38, "kinetic_energy_along_the_normal_eV": 1.01, "binding_that_remains_eV": 1.11, "spare_eV": -0.17, "gained_by_changes_of_spin_state_eV": 0.07, "drift_of_the_total_energy_%_of_the_kick": 0.7}, {"kick_eV": 14.15, "outcome": "AlF leaves", "after_fs": 77, "steps_calculated": 49, "highest_rise_of_the_group's_centre_Å": 3.32, "kinetic_energy_along_the_normal_eV": 1.99, "binding_that_remains_eV": 1.1, "spare_eV": 0.82, "gained_by_changes_of_spin_state_eV": 0.03, "drift_of_the_total_energy_%_of_the_kick": 0.7}, {"kick_eV": 15.3, "outcome": "AlF leaves", "after_fs": 64, "steps_calculated": 41, "highest_rise_of_the_group's_centre_Å": 3.21, "kinetic_energy_along_the_normal_eV": 3.22, "binding_that_remains_eV": 1.1, "spare_eV": 2.0, "gained_by_changes_of_spin_state_eV": 0.54, "drift_of_the_total_energy_%_of_the_kick": 0.9}], "the_slowest_flight_that_left": {"about": "In r²SCAN, after the kick of 14.15 eV. The rise, the kinetic energy and the pull are along the normal, for the centre of mass of the kicked atoms with any ligands that hung on them, less any that have broken away. Their moment is that within the PAW spheres, which hold only part of it.", "columns": ["fs", "rise_Å", "kinetic_energy_eV", "the_cell's_potential_energy_eV", "pull_back_eV_per_Å", "moment_μB"], "rows": [[7.04, 0.53, 12.29, 1.8, 6.14, 0.0], [14.48, 1.02, 8.79, 4.87, 7.39, 0.0], [23.37, 1.5, 5.36, 7.97, 6.68, 0.0], [37.62, 2.07, 3.04, 9.89, 1.52, 0.37], [50.63, 2.51, 2.47, 10.59, 1.06, 0.35], [66.79, 3.01, 2.08, 11.05, 0.35, 0.32]], "hardest_pull_eV_per_Å": 7.45, "at_a_rise_of_Å": 0.94, "as_AlF_comes_clear": {"angle_from_the_normal_deg": 18, "kinetic_energy_of_its_sideways_motion_eV": 0.2, "kinetic_energy_of_its_rotation_and_vibration_eV": 0.18, "kinetic_energy_of_the_slab_eV": 0.99, "largest_move_of_an_atom_of_the_slab_Å": 0.4}}, "tests_of_the_method": {"The frozen removal energy in r²SCAN on a shifted 2×2 mesh": {"eV": 10.71, "difference_eV": 0.0, "difference_%": 0.0}}, "structure": {"about": "In Å, with atoms counted from 0.", "cell": [[12.576, 0.0, 0.0], [-6.288, 10.891, 0.0], [0.0, 0.0, 25.1]], "symbols": ["F", "F", "F", "F", "F", "F", "F", "Al", "Al", "Al", "Al", "Al", "Al", "Al", "F", "F", "F", "F", "F", "F", "F", "O", "O", "O", "O", "O", "O", "O", "O", "O", "O", "O", "O", "O", "O", "Al", "Al", "Al", "Al", "Al", "Al", "Al", "Al", "Al", "Al", "Al", "Al", "Al", "Al", "O", "O", "O", "O", "O", "O", "O", "O", "O", "O", "O", "O", "O", "O", "O", "O", "O", "O", "O", "O", "O", "Al", "Al", "Al", "Al", "Al", "Al", "Al", "Al", "Al", "Al", "Al", "Al", "Al", "Al", "O", "O", "O", "O", "O", "O", "O", "O", "O", "O", "O", "O", "O", "O", "O", "O", "O", "O", "O", "O", "O", "Al", "Al", "Al", "Al", "Al", "Al", "Al", "Al", "Al", "Al", "Al", "Al", "Al", "Al", "O", "O", "O", "O", "O", "O", "O", "O", "O", "O", "O", "O", "O", "O", "F", "F", "F", "F", "F", "F", "F", "Al", "Al", "Al", "Al", "Al", "Al", "Al", "F", "F", "F", "F", "F", "F", "F"], "positions": [[6.331, 10.783, 2.0], [-0.848, 4.56, 2.0], [2.74, 7.672, 2.0], [-1.755, 9.225, 2.0], [3.639, 3.002, 2.001], [7.23, 6.113, 2.001], [8.126, 1.446, 2.001], [-1.766, 9.503, 3.603], [0.031, 0.167, 3.603], [3.624, 3.28, 3.603], [-0.867, 4.836, 3.604], [7.217, 6.391, 3.604], [2.726, 7.947, 3.604], [8.114, 1.724, 3.604], [6.639, 9.364, 4.318], [3.046, 6.253, 4.318], [-1.444, 7.808, 4.318], [-0.547, 3.14, 4.318], [7.538, 4.697, 4.318], [3.944, 1.584, 4.319], [8.436, 0.03, 4.319], [9.409, 2.628, 4.357], [1.325, 1.072, 4.357], [-0.472, 10.407, 4.357], [0.427, 5.74, 4.357], [-4.065, 7.296, 4.357], [4.918, 4.184, 4.357], [4.02, 8.852, 4.357], [-3.267, 9.957, 4.384], [-2.368, 5.29, 4.385], [11.106, 0.622, 4.385], [1.225, 8.402, 4.385], [2.123, 3.734, 4.385], [5.716, 6.846, 4.385], [6.614, 2.178, 4.385], [9.102, 4.145, 5.221], [1.017, 2.589, 5.221], [5.508, 1.033, 5.221], [0.118, 7.257, 5.221], [3.712, 10.369, 5.221], [-4.372, 8.813, 5.221], [4.61, 5.701, 5.221], [2.662, 0.47, 5.54], [10.747, 2.026, 5.539], [-2.727, 6.694, 5.54], [5.357, 8.249, 5.54], [1.764, 5.138, 5.539], [0.866, 9.805, 5.541], [6.255, 3.582, 5.54], [9.609, 0.9, 6.466], [-4.763, 10.234, 6.466], [4.22, 7.123, 6.466], [5.118, 2.456, 6.466], [8.711, 5.567, 6.466], [0.627, 4.011, 6.466], [-0.272, 8.679, 6.466], [6.984, 7.889, 6.467], [7.882, 3.222, 6.467], [4.289, 0.11, 6.467], [-0.202, 1.666, 6.466], [-1.101, 6.333, 6.467], [2.493, 9.445, 6.467], [3.391, 4.778, 6.467], [5.916, 5.194, 6.486], [10.407, 3.638, 6.486], [2.323, 2.082, 6.487], [5.017, 9.861, 6.487], [1.424, 6.75, 6.487], [6.814, 0.526, 6.487], [-3.067, 8.305, 6.486], [3.607, 3.122, 7.298], [0.015, 0.01, 7.298], [2.71, 7.789, 7.299], [7.201, 6.233, 7.298], [-1.782, 9.345, 7.298], [-0.884, 4.677, 7.298], [8.099, 1.566, 7.298], [8.969, 4.142, 7.817], [-4.505, 8.81, 7.818], [0.884, 2.587, 7.818], [4.477, 5.698, 7.818], [5.376, 1.031, 7.818], [-0.014, 7.254, 7.818], [3.579, 10.366, 7.818], [5.763, 6.738, 8.629], [-2.322, 5.182, 8.629], [11.152, 0.515, 8.629], [6.661, 2.071, 8.629], [1.271, 8.294, 8.629], [2.17, 3.627, 8.629], [-3.22, 9.85, 8.629], [6.559, 9.475, 8.652], [3.864, 1.696, 8.652], [7.458, 4.807, 8.651], [-0.627, 3.251, 8.652], [-1.525, 7.919, 8.652], [2.966, 6.363, 8.652], [8.356, 0.14, 8.652], [4.695, 4.041, 8.65], [1.102, 0.93, 8.65], [9.186, 2.486, 8.65], [-0.695, 10.265, 8.65], [3.797, 8.709, 8.65], [0.204, 5.597, 8.65], [8.288, 7.153, 8.649], [10.812, 2.126, 9.583], [-2.662, 6.794, 9.582], [2.728, 0.57, 9.583], [5.422, 8.349, 9.583], [0.931, 9.905, 9.583], [6.321, 3.682, 9.583], [1.829, 5.238, 9.583], [12.459, 0.006, 9.889], [2.577, 7.785, 9.89], [7.069, 6.229, 9.89], [-1.914, 9.341, 9.89], [-1.016, 4.673, 9.89], [3.476, 3.118, 9.889], [7.967, 1.562, 9.89], [5.059, 9.758, 10.734], [10.449, 3.535, 10.734], [2.365, 1.979, 10.734], [-3.025, 8.202, 10.734], [5.958, 5.091, 10.734], [6.856, 0.423, 10.734], [1.466, 6.647, 10.734], [-0.42, 1.524, 10.76], [6.766, 7.747, 10.76], [2.274, 9.303, 10.76], [-2.217, 10.859, 10.76], [-1.319, 6.192, 10.76], [3.173, 4.636, 10.759], [7.664, 3.08, 10.76], [8.635, 5.678, 10.8], [0.551, 4.122, 10.801], [9.534, 1.01, 10.8], [5.042, 2.566, 10.801], [-0.348, 8.789, 10.8], [-4.839, 10.345, 10.801], [4.144, 7.234, 10.8], [8.952, 3.986, 11.523], [-4.522, 8.653, 11.524], [3.562, 10.209, 11.523], [5.359, 0.874, 11.523], [0.867, 2.43, 11.524], [-0.031, 7.097, 11.523], [4.46, 5.542, 11.523], [8.935, 4.261, 13.13], [3.546, 10.483, 13.13], [0.851, 2.705, 13.13], [-0.047, 7.372, 13.13], [-4.54, 8.926, 13.131], [5.342, 1.148, 13.13], [4.444, 5.817, 13.13]], "held_atoms": [0, 1, 2, 3, 4, 5, 6, 7, 8, 9, 10, 11, 12, 13, 14, 15, 16, 17, 18, 19, 20, 21, 22, 23, 24, 25, 26, 27, 28, 29, 30, 31, 32, 33, 34, 35, 36, 37, 38, 39, 40, 41], "kicked_atoms": [140, 147], "direction_of_the_kick": [0, 0, 1], "moves_of_over_0.2_Å_by_the_end_of_the_trial_at_14.15_eV": {"O 85": [-0.05, -0.03, 0.2], "O 100": [-0.06, 0.07, 0.27], "Al 116": [-0.13, -0.03, 0.23], "O 120": [0.22, -0.21, 0.25], "O 132": [-0.23, -0.04, 0.32], "F 133": [0.05, 0.38, 0.08], "Al 140": [0.08, -0.55, 3.31], "F 147": [0.02, -0.42, 3.33]}}, "run_times": ["r²SCAN relaxation in VASP (154 atoms): 549 s on 32 vCPUs (AMD EPYC).", "single point in VASP (r²SCAN), 7 runs (152 to 154 atoms): 109 to 1,547 s each on 32 vCPUs (AMD EPYC, Intel Xeon).", "single points of a free atom or molecule in VASP, in several spin states (r²SCAN), 4 runs (2 atoms): 29 to 45 s each on 16 vCPUs (AMD EPYC, Intel Xeon).", "a leg of a r²SCAN trajectory in VASP, 9 runs (154 atoms): 1,704 to 5,873 s each on 32 vCPUs (AMD EPYC, Intel Xeon).", "single points in VASP (r²SCAN, r²SCAN+rVV10, PBEsol, RPBE), 2 runs (152 to 154 atoms): 212 to 460 s each on 32 vCPUs (AMD EPYC).", "single points of a free atom or molecule in VASP, in several spin states (r²SCAN, r²SCAN+rVV10, PBEsol, RPBE) (2 atoms): 65 s on 16 vCPUs (AMD EPYC).", "r²SCAN single point in VASP, with Bader's charges by critic2 (154 atoms): 154 s on 32 vCPUs (AMD EPYC).", "single points in VASP (r²SCAN, HSE06), 2 runs (152 to 154 atoms): 1,091 to 2,374 s each on 32 vCPUs (AMD EPYC).", "single points of a free atom or molecule in VASP, in several spin states (r²SCAN, HSE06) (2 atoms): 57 s on 16 vCPUs (AMD EPYC)."]}